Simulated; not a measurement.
{"formula": "KLuBeSe3", "space_group": "Cmcm", "property": "orbital make-up of the electronic states", "method": {"name": "r²SCAN+rVV10, with Löwdin's projections of the states", "program": "our DFT code", "known_error": "In our tests on 61 crystals, our DFT code and VASP agreed within 0.05 eV on a centre and 1 point on a share nine times in ten, but another choice of orbitals often changes a share by 10 to 60% of itself, and typically moves a centre by 0.1 eV, or by 0.3 for an early metal's d and 0.7 for a metal's p."}, "notes": ["Our DFT code projects the states on free atoms' orbitals, made orthogonal by Löwdin's method, and our own script averages over energy, so counts and shares are approximate.", "A shell's centre is the mean energy of the middle 80% of its filled states, over all its element's atoms, and its marks are the means around their 10% and 90% points. Its count includes its share of the bonds, so a formally empty shell has one too.", "Energies are from the valence-band top, and states are counted down to −12 eV, or −17 for K 3p, Lu 5d and Se 4p. A shell may have gaps between its marks, so its centre is a mean and needn't be a level. Weight in a distant band can pull a mark far out, and the centre too.", "The shares of the highest filled and the lowest empty state are means over any states that are degenerate with them. Those within 0.3 eV can differ, since a flatter band nearby can outweigh that state.", "The rest of the states lies in shells that aren't named, such as most elements' outer s, or in no orbital, as between the atoms. Most metals' empty p shells aren't projected on, so their neighbours' counts and shares take in part of that weight.", "The d shell of Lu is wide enough to take in part of the neighbours' states, so its weight in the filled states can be too high.", "r²SCAN puts Lu's filled 4f levels too high, so their centre is too shallow.", "These states are calculated without spin–orbit coupling, which would split Lu 4f and Se 4p.", "The remaining notes are on the crystal's structure and ground state.", "The gap in r²SCAN+rVV10 is typically 20 to 30% too narrow, by our tests."], "values": {"filled_shells": {"K 3p": {"electrons_per_atom": 6.0, "centre_eV": -13.41, "lower_mark_eV": -13.6, "upper_mark_eV": -13.0}, "Lu 5d": {"electrons_per_atom": 1.9, "centre_eV": null, "lower_mark_eV": null, "upper_mark_eV": -1.3}, "Lu 4f": {"electrons_per_atom": 14.0, "centre_eV": -4.17, "lower_mark_eV": -4.2, "upper_mark_eV": -4.1}, "Se 4p": {"electrons_per_atom": 4.7, "centre_eV": -2.11, "lower_mark_eV": -4.0, "upper_mark_eV": -0.7}}, "shares_within_0.3_eV_of_the_valence_band_top_percent": {"Se 4p": 95, "Lu 5d": 2, "Lu 4f": 1, "the rest": 2}, "shares_within_0.3_eV_of_the_conduction_band_bottom_percent": {"Lu 5d": 64, "Se 4p": 10, "the rest": 26}, "shares_of_the_highest_filled_state_percent": {"Se 4p": 98, "Lu 4f": 1, "the rest": 1}, "shares_of_the_lowest_empty_state_percent": {"Lu 5d": 63, "Se 4p": 8, "the rest": 29}}, "structure": {"cell": {"a": 3.933, "b": 14.36, "c": 10.554}, "sites": [["K", "4c", 0, 0.2582, 0.25], ["Lu", "4a", 0, 0, 0], ["Be", "4c", 0, 0.5403, 0.25], ["Se", "4c", 0, 0.9423, 0.25], ["Se", "8f", 0, 0.375, 0.5736]], "relaxed_in": "r²SCAN+rVV10", "starting_structure": "a calculated one from the Open Quantum Materials Database"}, "ground_state": {"method": "r²SCAN+rVV10", "program": "our DFT code", "energy_above_hull_meV_per_atom": 39, "magnetic_order": "none"}, "notes_on_the_results": {"notes": ["Part of Lu 5d lies far down, among the s bands, which pull its lower mark down to −12.1 eV, and can pull its centre too, which comes out at −3.64 eV, so neither is given as a value.", "The highest energy at which K 3p holds most of the states is −13.25 eV, with no empty range between that and the next filled states."]}, "run_times": {"this_property": ["Our DFT code, r²SCAN+rVV10 single point with density of states (12 atoms, 147 k-points, 1,350-point k-mesh for the density of states): 68 s on 16 vCPUs (Intel Xeon)."]}}